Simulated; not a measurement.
{"material": "amorphous Ge₂₆Si₇Te₆₇", "nominal_atomic_percent": {"Ge": 26.0, "Si": 7.0, "Te": 67.0}, "how_its_cells_were_made": "A learned potential (a NEP) cooled 6 melts of about 100 atoms (starting temperature 1200 K) at 0.7 K/ps, under 0.3 GPa, and another, PET-MAD, annealed them. VASP, in r²SCAN+rVV10 without spin, then relaxed each glass's atoms and volume at 0 K. The melts were cooled under a load, which was chosen to bring six trial glasses near their measured densities. So fast a quench leaves more disorder than a real glass has, and the composition may really crystallise or unmix.", "cell": "Number 1 of 6. One cell's values scatter about the glass's.", "atoms_in_the_cell": {"Ge": 26, "Si": 7, "Te": 67}, "structure": {"method": "A learned potential's quench, last relaxed in r²SCAN+rVV10 by our DFT code.", "cubic_cell_side_angstrom": 15.009, "positions_angstrom": {"Ge": [[10.7, 9.06, 4.24], [5.06, 2.76, 8.22], [5.64, 14.62, 13.67], [8.82, 10.8, 7.0], [0.65, 8.95, 2.93], [3.52, 9.85, 1.04], [13.29, 4.04, 11.36], [8.36, 12.42, 3.0], [4.87, 0.13, 2.28], [14.04, 2.79, 14.54], [8.29, 2.73, 6.35], [1.22, 3.07, 6.18], [14.71, 5.05, 2.88], [5.96, 12.89, 2.31], [12.62, 4.56, 5.88], [11.24, 0.0, 1.32], [8.38, 8.8, 13.88], [12.03, 9.45, 12.87], [14.9, 10.72, 11.85], [4.48, 1.72, 4.19], [7.48, 13.76, 8.86], [1.58, 4.95, 12.13], [1.88, 12.56, 3.04], [13.75, 11.78, 4.92], [9.46, 1.74, 13.14], [5.33, 9.87, 10.02]], "Si": [[7.93, 3.04, 10.15], [7.34, 4.31, 3.14], [14.8, 12.58, 8.46], [5.38, 7.33, 14.05], [2.17, 13.73, 11.09], [9.27, 10.07, 10.45], [10.09, 2.3, 9.54]], "Te": [[7.64, 4.94, 0.72], [3.65, 7.17, 9.8], [0.22, 10.23, 9.31], [8.38, 3.99, 12.44], [9.83, 12.24, 9.25], [0.47, 2.51, 12.3], [1.04, 3.54, 1.14], [6.05, 1.36, 10.2], [7.64, 8.94, 8.85], [0.78, 10.18, 5.28], [2.56, 14.51, 1.31], [11.79, 0.01, 3.88], [15.01, 5.87, 10.31], [11.38, 8.71, 6.75], [0.88, 10.85, 1.12], [14.74, 14.25, 10.42], [11.23, 4.57, 9.34], [8.12, 6.3, 4.5], [7.07, 7.27, 12.18], [1.89, 1.37, 4.3], [9.07, 13.57, 5.23], [5.98, 1.5, 0.4], [12.65, 11.96, 12.39], [4.08, 4.85, 11.22], [12.61, 12.6, 7.14], [11.09, 8.36, 10.68], [3.32, 0.49, 12.58], [5.74, 12.26, 14.77], [3.53, 13.34, 8.92], [1.24, 5.49, 5.01], [14.4, 13.91, 3.51], [4.83, 5.11, 0.11], [2.09, 11.84, 12.74], [12.22, 10.79, 3.05], [1.85, 6.07, 14.57], [10.75, 8.34, 14.89], [13.39, 0.19, 14.79], [10.65, 6.64, 3.21], [4.91, 4.27, 3.85], [10.08, 0.97, 7.44], [13.61, 7.05, 6.18], [8.66, 11.07, 12.66], [1.4, 13.62, 6.9], [5.63, 0.96, 6.4], [6.83, 4.76, 8.6], [3.2, 8.36, 13.3], [6.56, 8.79, 0.76], [9.72, 12.91, 0.79], [10.14, 4.96, 6.74], [3.79, 6.27, 7.13], [8.22, 9.87, 3.74], [9.99, 2.19, 0.63], [12.57, 4.82, 13.98], [5.87, 12.49, 10.67], [4.18, 10.45, 7.59], [4.28, 11.29, 3.53], [8.54, 2.17, 3.69], [7.96, 14.72, 12.37], [11.33, 1.07, 11.37], [6.67, 12.37, 6.46], [2.52, 3.37, 8.46], [13.77, 7.34, 1.97], [14.43, 8.54, 13.18], [5.36, 8.33, 6.15], [12.71, 3.56, 3.43], [2.87, 7.65, 2.58], [13.88, 2.61, 7.2]]}}, "density": {"method": "The volume that VASP's r²SCAN+rVV10 gave after the learned potential's quench.", "known_error": "It was about 4% under the measured density in 32 chalcogenide glasses and films.", "g_per_cm3": 5.22}, "thermal_conductivity": {"method": "Calculated by the harmonic theory of Allen and Feldman, in r²SCAN+rVV10 without spin, by our plane-wave PAW DFT code. That relaxed the cell's atoms again at its volume, to 0.003 eV/Å, and found its force constants by perturbation theory, at 300 eV and Γ. They were interpolated to 4×4×4 wavevectors, with the long-ranged forces of the Born charges. A mode's diffusivity sums its couplings to the others by the heat flux, and we gave that sum's delta function a Gaussian's standard deviation of 0.3 meV, which is four spacings of the lower half of the modes. The modes have Bose–Einstein statistics, and the structure is frozen at every temperature. Anharmonicity, the long free paths of sound waves, any electrons' heat and a film's interfaces are left out.", "known_error": "It usually reads low, and it failed its check on changes. For about 35 chalcogenide glasses and films at room temperature, it gave a median of about 0.75 of the measured value, and 0.6 to 1.15 for eight in ten. Most bulk selenides read about 0.7, as did Ge₂Sb₂Te₅, the best-measured film, while one laboratory's films and two Te-rich glasses mostly read high. It followed the changes among bulk Ge–Ga–Se glasses, but among like tellurides it did worse than assuming none. Other temperatures are unchecked, and many such glasses soften or crystallise below 600 K.", "at_300_k_w_per_m_k": 0.133, "along_x_y_and_z_at_300_k_w_per_m_k": [0.143, 0.121, 0.137], "by_temperature_w_per_m_k": {"100 K": 0.126, "150 K": 0.13, "200 K": 0.132, "250 K": 0.133, "300 K": 0.133, "400 K": 0.134, "500 K": 0.134, "600 K": 0.134}}, "dielectric_response": {"method": "Perturbation theory in r²SCAN+rVV10 by our DFT code, on one shifted k-point, with the ions' part from the harmonic modes at Γ. One soft mode can dominate that part in a cell.", "known_error": "These weren't checked against measurements, and defect levels in a quenched cell's gap can inflate them. In 99 chalcogenide cells the electronic constant was a median 6% above that of a method in VASP, and the static one 9%. In this cell, the program warned that the k-points may be too few for this response.", "electronic_dielectric_constant": 15.6, "static_dielectric_constant": 26.4, "mean_born_charges_e": {"Ge": 2.11, "Si": 2.0, "Te": -1.03}}, "run_times": ["r²SCAN+rVV10 relaxation, perturbation theory with a field and Allen–Feldman sums in our DFT code (100 atoms): 2,596 s on 16 vCPUs (AMD EPYC)."]}